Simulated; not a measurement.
{"formula": "MgZnS2", "space_group": "I-42d", "property": "Raman spectrum", "method": {"name": "harmonic modes at Γ, from force constants, Born charges and Raman tensors by perturbation theory in r²SCAN, with Placzek's formula for a powder's areas at 532 nm and 300 K, off resonance", "program": "The DFT code, with our own scripts for the modes, their symmetries and their areas", "known_error": "In our tests on 40 insulators, half of 110 measured Raman lines were met within 1.4%, and nine in ten within 7%; the line of largest area was the one that is measured strongest in 8 of 10 crystals (whose spectra we took from memory), and no efficiency was set against a measured one."}, "notes": ["Strongest means of largest area. Widths aren't calculated, and a narrow line may stand taller.", "Only a few kinds of bond are examined in naming a mode's motion, so it may also stretch others.", "Stability away from Γ wasn't calculated.", "The remaining notes are on the crystal's structure and ground state.", "The gap in r²SCAN is typically 20 to 30% too narrow, by our tests."], "structure": {"cell": {"a": 5.538, "c": 11.008}, "sites": [["Mg", "4a", 0, 0, 0], ["Zn", "4b", 0, 0, 0.5], ["S", "8d", 0.2652, 0.25, 0.125]], "relaxed_in": "r²SCAN", "starting_structure": "a calculated one from the Alexandria database"}, "values": {"lines_allowed_by_symmetry": 13, "strongest_line_cm-1": 146, "strongest_line_percent_of_area": 40, "strongest_line_efficiency_1e-9_per_cm_per_sr": 19, "total_efficiency_1e-9_per_cm_per_sr": 47, "lines": [{"frequency_cm-1": 103, "symmetry": "E", "area_percent_of_strongest": 12, "kinetic_energy_and_motion": "Zn 70%, S 20%"}, {"frequency_cm-1": 123, "symmetry": "B1", "area_percent_of_strongest": 1, "kinetic_energy_and_motion": "Zn 68%, S 17%, Mg 15%"}, {"frequency_cm-1": 125, "symmetry": "B2", "area_percent_of_strongest": 53, "kinetic_energy_and_motion": "Zn 39%, Mg 33%, S 29%"}, {"frequency_cm-1": 146, "symmetry": "E", "area_percent_of_strongest": 100, "kinetic_energy_and_motion": "S 43%, Mg 34%, Zn 23%"}, {"frequency_cm-1": 229, "symmetry": "E", "area_percent_of_strongest": 13, "kinetic_energy_and_motion": "Zn 48%, S 29%, Mg 23%; stretches Zn–S"}, {"frequency_cm-1": 266, "symmetry": "B1", "area_percent_of_strongest": 13, "kinetic_energy_and_motion": "S 34%, Mg 34%, Zn 32%; stretches Zn–S"}, {"frequency_cm-1": 288, "symmetry": "A1", "area_percent_of_strongest": 10, "kinetic_energy_and_motion": "S 100%"}, {"frequency_cm-1": 289, "symmetry": "E", "area_percent_of_strongest": 11, "kinetic_energy_and_motion": "S 79%, Zn 16%; stretches Zn–S"}, {"frequency_cm-1": 291, "symmetry": "B2", "area_percent_of_strongest": 4, "kinetic_energy_and_motion": "S 72%, Zn 19%; stretches Zn–S"}, {"frequency_cm-1": 336, "symmetry": "E", "area_percent_of_strongest": "<1", "kinetic_energy_and_motion": "Mg 57%, S 42%; stretches Mg–S"}, {"frequency_cm-1": 347, "symmetry": "E", "area_percent_of_strongest": 5, "kinetic_energy_and_motion": "Mg 55%, S 45%; stretches Mg–S"}, {"frequency_cm-1": 351, "symmetry": "B2", "area_percent_of_strongest": 2, "kinetic_energy_and_motion": "S 57%, Mg 42%; stretches Mg–S"}, {"frequency_cm-1": 356, "symmetry": "B1", "area_percent_of_strongest": 29, "kinetic_energy_and_motion": "Mg 51%, S 49%; stretches Mg–S"}], "optical_modes_by_where_symmetry_allows_them": {"Raman": "A1 + 3B1", "Raman and infrared": "3B2 + 6E", "neither Raman nor infrared": "2A2"}, "mean_electronic_permittivity": 4.5}, "ground_state": {"method": "r²SCAN", "program": "dft", "energy_above_hull_meV_per_atom": 27, "magnetic_order": "none"}, "notes_on_the_results": {"notes": ["Polar modes are given at their transverse frequencies, with only the Raman area that is scattered within about 15 cm⁻¹ of those. Their longitudinal and oblique waves scatter at other frequencies, up to 408 cm⁻¹, and are left out of the lines, the total and the shares."]}, "run_times": {"this_property": ["r²SCAN DFPT Γ-point phonons, permittivity and Born charges with their ground state (8 atoms, 75 k-points, further k-points of its own for the field's response): 22 s on 16 vCPUs (Intel Xeon).", "r²SCAN DFPT Raman tensors and χ⁽²⁾ with their ground state (8 atoms, 3×3×3 k-mesh, 7×7×7 k-mesh for the density and further k-points of its own for the field's response): 42 s on 16 vCPUs (AMD EPYC).", "Together these used 17 vCPU-minutes."]}}